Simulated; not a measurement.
{"title": "A matched pair for the selective deposition of Ru: RuCp₂, with no inhibitor, on Ru(0001) and on fluorinated Si₃N₄", "precursor": "RuCp₂ [bis(cyclopentadienyl)ruthenium]", "co-reactant": "H₂ [hydrogen]", "series": ["Selective deposition: each precursor, with no inhibitor, on two surfaces. The first is bare Ru(0001), and the second is amorphous Si₃N₄ with 4.3 F and 4.3 NH per nm²", "Selective deposition: RuCp₂ [bis(cyclopentadienyl)ruthenium], with no inhibitor, on two surfaces. The first is bare Ru(0001), and the second is each member in turn"], "method": "Plane-wave PAW DFT, on periodic slabs. Learned potentials quenched any glass and proposed the poses and paths, and r²SCAN+rVV10 refined the lowest, so it gives the structures, bond lengths and charges. The other functionals' energies are single points on those structures, with hybrids only where the slab has a gap. A lower pose or path may exist, and only a few sorts of first reaction were searched.", "known_errors": "Such calculations failed our test of whether they predict a measured selectivity. A kinetic rule, which we fixed beforehand, turned their energies into a call of growth on one surface, on the other, or with no selectivity. It was right for 22 of 50 published cases (44%), where always saying “no selectivity” is right for 25. Of the 25 selective cases it got 6 and had 3 backwards, and it called 9 of the other 25 selective. Where all the functionals agreed it was right for 19 of 38. On 24 further cases it got 11, as does that same guess. This tests the slabs, the energies and that rule together, and says nothing of any one energy's accuracy. The simpler comparisons of rates that are given here weren't tested themselves, and neither they nor the methods' agreement should be read as a forecast of whether or where a film grows. Each surface is one small, ideal patch, which is taken to stay as it is. A rate is that of the most reactive site that was found, however scarce, so a face with few such sites can seem as reactive as one with many. Steps, grain boundaries, dirt, later reactions, the precursor's decomposition in the gas and the growth of nuclei are left out, so a ratio of first steps' rates isn't a film's selectivity. This method's transition states missed our check against measurements: r²SCAN+rVV10 put 18 of 19, mostly of small molecules on silicon and metals, lower against the gas than experiments do, and was off by 0.38 eV on average (76% of their mean size, or 3.7 decades in a rate at 250 °C), and rev-vdW-DF2 by 0.30 eV (59%). A second check judged r²SCAN+rVV10's mean errors by pass marks that we fixed beforehand. Its measurements are mostly of small molecules, and its desorptions mostly of weakly bound ones, near 200 K. The 55 free-energy barriers to desorption from metals were 22% off, mostly too high, which passes, but is no better than guessing one value for all (rev-vdW-DF2 was 30% off, mostly too low, and misses). Without Au and Ag r²SCAN+rVV10's error is 32%, which would miss. The 31 on bare oxides and graphite were 18% off, which passes (rev-vdW-DF2 was 29% off, and misses). The 20 prefactors of desorption were 1.5 decades off, mostly too high, which only just passes, but is no better than guessing one value for all. The 16 free-energy barriers to a first reaction on metals were 26% off, mostly too low, which misses (rev-vdW-DF2 was 26% off, mostly too low, and misses). The 14 free-energy barriers to a layer's decomposition on metals were 51% off, mostly too high, which misses, and is no better than guessing one value for all (rev-vdW-DF2 was 50% off, and misses). The worst was four times too high, in a perfect layer that left its fragments no free site, and 3 more layers gave no value. The 10 chances that a precursor reacts at a collision were 4.2 decades off, too high in 8, which misses, and is no better than guessing one value for all (rev-vdW-DF2 was 4.0 decades off, too high in 8, and misses). About half of those references are our estimates from the dose that saturates a face, whereas the calculation is for its best site. The 12 chances that H₂ or CH₄ reacts at a collision with a metal were 1.6 decades off, too high in 12, which passes (rev-vdW-DF2 was 1.0 decades off, too high in 10, and passes). The 43 full layers' densities were 27% off, which misses. On metals the outcome was right for 42 of 43 molecules that react on heating, and 18 of 27 that leave whole, which misses. Another 5 of its slowest cases hadn't ended. No rate was checked for a precursor of Mo, Ru or Hf, on a native oxide, or for any precursor on a layer. The fluorinated Si₃N₄ slab isn't in its lowest form. The values here count from the slab as it was prepared, unless they say otherwise.", "definitions": "Energies are electronic ones, in eV, with no zero-point term. A binding energy, a top and a reaction energy count from the surface and the molecule apart, and are negative where they lie lower. A reaction's top is its highest saddle, or what stands in for one, and its products may lie higher still. Its barrier is that top above the whole molecule's bound state, as it's given. No barrier was searched between that state and the gas or a path's start, so the desorption barrier is taken as the binding's size. A reaction's values are those of the site where its path was followed, and its product may lie lower at another. A table of the fastest reaction's rates takes each method's own fastest at each temperature. A star marks what is bound to the surface, and ·H a molecule or ligand that has taken up a hydrogen.", "rates": {"about": "Rates are by transition-state theory, from each named method's energies on r²SCAN+rVV10's structures, with a value for each temperature. The spread is the range of the methods' logarithms. rev-vdW-DF2 and optB88-vdW are close kin, so their agreement shows little. Gases are ideal, with their translation, rigid rotation, symmetry number and spin. Calculated vibrations are r²SCAN+rVV10's harmonic ones, of the whole molecule and of the surface's light atoms that it engages. A small imaginary one counts as real, and any under 50 cm⁻¹ is raised to that. Estimated vibrations come from a rule of ours, which turns a gas's rigid motions into soft vibrations and is fitted to calculated ones, so their prefactors are only typical ones. On 919 calculated states, most of them outside that fit, it misses the free energy's thermal part by 12% on average (about 13-fold in a rate at 280 °C), and by far more with bulky ligands, so it's shifted to match a like calculated state where there is one. Every site is taken to cover 0.2 nm², to match the calculated one, to ignore its neighbours and to trap each molecule that strikes it while it's empty. Desorption follows from that by detailed balance. “At once” marks a constant over kT/h, about 10¹³ s⁻¹, where this theory fails and no spread is given. A reaction's rate is how fast an unreacted site is converted for good, if that were its only reaction. A product can fall back until its by-product leaves, or until a further step uses it up, which is assumed to take a second. Only the time that a site spends unreacted is counted, so a rate can exceed that step's. An H atom that splits off an arriving molecule on a metal is assumed not to return. The rate includes the wait for a molecule, so it can't exceed the collisions, and methods that all reach that limit may still differ on the barrier. Tunnelling, other conformers and a weakly bound molecule's free gliding are left out, so the spread isn't the whole error. These are single steps on an ideal face, and not rates of growth.", "celsius": [150, 250, 350], "pressures_Pa": {"precursor": 10, "co-reactant": 100}}, "surfaces": {"Ru(0001)": {"is": "bare Ru(0001)", "work_function_eV": {"r²SCAN+rVV10": 5.15}}, "fluorinated Si₃N₄": {"is": "amorphous Si₃N₄ with 4.3 F and 4.3 NH per nm²", "note": "This is one patch of 1.2 nm² of one glass, whose sites differ from each other and from other patches'. Its top has tetrahedra that share an edge, which may be unusually reactive.", "slab's_band_edges_from_the_vacuum_eV": {"r²SCAN+rVV10": {"highest_filled": -6.24, "lowest_empty": -2.17}, "HSE06-D3(BJ)": {"highest_filled": -6.92, "lowest_empty": -1.94}}}}, "precursor_on_the_clean_surfaces": {"Ru(0001)": {"cell": "1.01 nm², 64 atoms before the gas, 3×3 k-points and 510 eV", "doubts": ["Some of these results are doubtful; see the notes after them."], "whole_molecule": {"held_by": "3 bonds between its Ru and the face's Ru and 6 bonds between its C and the face's Ru", "shortest_distances_Å": {"its Ru to the face's Ru": 2.47, "its C to the face's Ru": 2.13}, "its_most_stretched_bond": "Ru–C, by 111%", "bader_charge_of_the_bound_molecule_e": -0.47, "binding_energy_eV": {"r²SCAN+rVV10": -2.71, "rev-vdW-DF2": -2.33, "optB88-vdW": -2.21, "spread": "0.50 eV (18%)"}, "vibrations": "calculated"}, "fastest_reaction_by_r²SCAN+rVV10_at_250_C": {"equation": "RuCp₂ → C₁₀H₉Ru* + H*, by C–H scission", "doubts": ["Some of these results are doubtful; see the notes after them."], "sort": "scission of one of its C–H bonds", "lengths_at_its_top_Å": {"C–H, parting": 1.55}, "bader_charge_of_the_gas's_atoms_at_its_end_e": -0.76, "vibrations": "calculated", "log10_prefactor_per_second_at_250_C": 12.5, "notes_on_the_results": {"doubts": ["By r²SCAN+rVV10 at 250 °C its H could return within a second, so its rate holds only if that H is carried off."]}}, "log10_rate_of_the_fastest_reaction_per_site_per_second": {"r²SCAN+rVV10": [4.2, 4.2, 4.1], "rev-vdW-DF2": [4.2, 4.2, 4.1], "optB88-vdW": [4.2, 4.2, 4.1], "spread": [0.0, 0.0, 0.0]}, "notes_on_the_results": {"doubts": ["The bound molecule comes within 2.9 Å of its periodic image, so its energy includes that contact.", "The bound molecule has a bond far longer than in the gas (Ru–C, by 111%), so it's only loosely called whole. Its binding, and the barriers that count from it, are those of a molecule that has already opened or partly come apart."]}}, "fluorinated Si₃N₄": {"cell": "1.16 nm², 95 atoms before the gas, 1×1 k-points and 570 eV", "whole_molecule": {"held_by": "no bond or hydrogen bond, going by distances", "shortest_distances_Å": {"its Ru to the face's H": 2.76}, "bader_charge_of_the_bound_molecule_e": 0.03, "binding_energy_eV": {"r²SCAN+rVV10": -0.67, "rev-vdW-DF2": -0.59, "optB88-vdW": -0.78, "HSE06-D3(BJ)": -0.78, "ωB97M-V": -0.75, "spread": "0.19 eV (28%)"}, "vibrations": "calculated", "desorption": {"log10_prefactor_per_second_at_250_C": 16.4, "log10_rate_constant_per_second": {"r²SCAN+rVV10": [9.7, 11.0, 11.9], "rev-vdW-DF2": [10.8, 11.9, 12.6], "optB88-vdW": [8.5, 10.0, 11.0], "HSE06-D3(BJ)": [8.5, 10.1, 11.1], "ωB97M-V": [8.9, 10.3, 11.3], "spread": [2.3, 1.9, 1.6]}}}, "fastest_reaction_by_r²SCAN+rVV10_at_250_C": {"equation": "N–H* + RuCp₂ → N–Ru(C₅H₅)* + CpH", "doubts": ["Some of these results are doubtful; see the notes after them."], "sort": "exchange of its C₅H₅ with the face's N–H", "lengths_at_its_top_Å": {"N–H, parting": 1.38, "H–C, forming": 1.33, "Ru–N, forming": 2.17}, "reaction_energy_with_the_by_product_in_the_gas_eV": {"r²SCAN+rVV10": 2.58, "rev-vdW-DF2": 2.48, "optB88-vdW": 2.27, "HSE06-D3(BJ)": 2.54, "ωB97M-V": 2.63, "spread": "0.36 eV (14%)"}, "desorption_barrier_of_the_by_product_eV": {"r²SCAN+rVV10": 1.85, "rev-vdW-DF2": 1.74, "optB88-vdW": 1.77, "HSE06-D3(BJ)": 1.71, "ωB97M-V": 1.71, "spread": "0.14 eV (8%)"}, "vibrations": "calculated", "log10_prefactor_per_second_at_250_C": 12.9, "notes_on_the_results": {"doubts": ["A stretch of its way has no located saddle, and a higher one may lie there."]}}, "log10_rate_of_the_fastest_reaction_per_site_per_second": {"r²SCAN+rVV10": [-23.5, -19.0, -15.1], "rev-vdW-DF2": [-23.3, -18.0, -14.5], "optB88-vdW": [-20.5, -16.0, -12.7], "HSE06-D3(BJ)": [-24.1, -18.6, -15.0], "ωB97M-V": [-25.3, -19.8, -16.4], "spread": [4.8, 3.8, 3.7]}, "other_reactions": [{"equation": "RuCp₂ → Ru(C₅H₅)* + C₅H₅*, opening one of the face's Si–N bonds", "doubts": ["Some of these results are doubtful; see the notes after them."], "notes_on_the_results": {"doubts": ["At 250 °C its product mostly falls back.", "A stretch of its way has no located saddle, and a higher one may lie there.", "One of its bonds parts where no saddle was located, so its saddle is that of another stage.", "On its path the molecule comes near its periodic image, so the values include that contact."]}}]}}, "co_reactant_on_the_clean_surface": {"Ru(0001)": {"cell": "1.01 nm², 64 atoms before the gas, 3×3 k-points and 510 eV", "doubts": ["Some of these results are doubtful; see the notes after them."], "whole_molecule": {"held_by": "2 bonds between its H and the face's Ru", "shortest_distances_Å": {"its H to the face's Ru": 1.7}, "its_most_stretched_bond": "H–H, by 28%", "bader_charge_of_the_bound_molecule_e": -0.07, "binding_energy_eV": {"r²SCAN+rVV10": -0.68, "rev-vdW-DF2": -0.51, "optB88-vdW": -0.43, "spread": "0.25 eV (37%)"}, "vibrations": "calculated", "desorption": {"log10_prefactor_per_second_at_250_C": 14.7, "log10_rate_constant_per_second": {"r²SCAN+rVV10": [7.1, 8.5, 9.5], "rev-vdW-DF2": [9.1, 10.2, 10.9], "optB88-vdW": [10.1, 11.0, 11.6], "spread": [3.0, 2.5, 2.1]}}}, "fastest_reaction_by_r²SCAN+rVV10_at_250_C": {"equation": "H₂ → H* + H*", "doubts": ["Some of these results are doubtful; see the notes after them."], "sort": "scission of its H–H bond", "lengths_at_its_top_Å": {"H–H, parting": 1.17}, "bader_charge_of_the_gas's_atoms_at_its_end_e": -0.56, "barrier_eV": {"r²SCAN+rVV10": 0.02, "rev-vdW-DF2": 0.03, "optB88-vdW": 0.04, "spread": "0.02 eV"}, "top_eV": {"r²SCAN+rVV10": -0.66, "rev-vdW-DF2": -0.48, "optB88-vdW": -0.38, "spread": "0.28 eV (42%)"}, "reaction_energy_eV": {"r²SCAN+rVV10": -1.38, "rev-vdW-DF2": -1.17, "optB88-vdW": -1.04, "spread": "0.34 eV (25%)"}, "vibrations": "calculated", "notes_on_the_results": {"doubts": ["By r²SCAN+rVV10 at 250 °C its H could return within a second, so its rate holds only if that H is carried off."]}}, "log10_rate_of_the_fastest_reaction_per_site_per_second": {"r²SCAN+rVV10": [6.3, 6.2, 6.2], "rev-vdW-DF2": [6.3, 6.2, 6.2], "optB88-vdW": [6.3, 6.2, 6.2], "spread": [0.0, 0.0, 0.0]}, "notes_on_the_results": {"doubts": ["The bound molecule has a bond far longer than in the gas (H–H, by 28%), so it's only loosely called whole."]}}}, "comparison": {"about": "These are calculated steps on ideal slabs, and no forecast of whether or where a film grows, even where the methods agree. A rule that we built on such steps called 22 of 50 published cases of selective deposition rightly (44%), where always saying “no selectivity” gets 25. What follows comes from the same states as the rates above. The precursor's uptake is how often an empty site gains it for at least a second. Where the bound molecule stays that long, every collision is assumed to count, less any that a calculated saddle before that state turns back. Otherwise it's the collisions times the chance of its likeliest reaction that leaves its central atom there. It has a range where a product can fall back or carry that atom off, or where the whole molecule, if it ignored its neighbours, would fill most sites but leaves within a second, as the further step that uses that state up takes a second or no time. Where r²SCAN+rVV10 has a by-product leave within that second, its calculated exit is the further step, and gives no range.", "log10_of_the_precursor's_uptake_on_Ru(0001)_over_that_on_fluorinated Si₃N₄": {"r²SCAN+rVV10": ["25.1 to 27.8", 23.2, 19.3], "rev-vdW-DF2": ["25.2 to 27.5", 22.2, 18.6], "optB88-vdW": ["22.3 to 24.8", 20.1, 16.8], "spread": [3.0, 3.1, 2.5]}, "at_250_C": "By r²SCAN+rVV10, on Ru(0001) the precursor binds by 2.7 eV and stays, and is assumed to be taken up at every collision, which is an upper limit, as any barrier on its way in is left out. On Ru(0001) its bound state already has a bond far longer than in the gas, and so is partly reacted. On fluorinated Si₃N₄ the precursor is taken up by reacting (N–H* + RuCp₂ → N–Ru(C₅H₅)* + CpH), at under 10^-10 s⁻¹. On fluorinated Si₃N₄ part of that reaction's way has no calculated top, so the rate may be too high. Its calculated uptake is at least tenfold faster on Ru(0001) by all 3 methods."}}